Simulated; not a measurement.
{"formula": "Ba2SrSeO6", "space_group": "Fm-3m", "property": "point defect", "of": {"defect": "O vacancy"}, "method": {"name": "DD-RSH-CAM supercell at one k-point, with the atoms held where r²SCAN left them after a search in PBEsol, and corrected for its size", "program": "VASP 6.6.1, with our DFT code for the band gap and the permittivities, and pydefect 0.10.1 for the correction", "known_error": "Seven anion vacancies' levels were 0.2 eV from measured ones on average."}, "notes": ["Charges from +2 to 0 were calculated, in a supercell of 60 atoms whose images lie 10.3 Å apart. There, at one mean-value k-point, away from Γ, VASP relaxed five defect structures with PBEsol, and then, with r²SCAN, the best at each charge that the defect held. A relaxation stops, often at its first step in the second functional, once it is predicted to gain under 4 meV more in the first or 8 meV in the second, and that gain is counted. One that runs out of steps may have up to 50 meV left. The size correction (after Kumagai and Oba) uses a static permittivity of 16.8.", "The remaining notes are on the crystal's structure and ground state.", "The gap in r²SCAN is typically 20 to 30% too narrow, by our tests."], "caution": "Some of these results are doubtful; see the notes after them.", "structure": {"cell": {"a": 8.379}, "sites": [["Ba", "8c", 0.25, 0.25, 0.25], ["Sr", "4a", 0, 0, 0], ["Se", "4b", 0.5, 0.5, 0.5], ["O", "24e", 0.2838, 0, 0]], "relaxed_in": "r²SCAN", "starting_structure": "a calculated one from the Materials Project"}, "values": {"host_band_gap_eV": 6.25, "stable_charges": [2, 1, 0], "further_charges_may_be_stable": true, "transition_levels": [{"charges": "+2/+1", "above_valence_band_eV": 3.55, "below_conduction_band_eV": 2.69}, {"charges": "+1/0", "above_valence_band_eV": 3.61, "below_conduction_band_eV": 2.64}]}, "ground_state": {"method": "r²SCAN", "program": "our DFT code", "energy_above_hull_meV_per_atom": 0, "magnetic_order": "none"}, "notes_on_the_results": {"notes": ["VASP then ran DD-RSH-CAM on three of the defect's structures and on the perfect cell, with the atoms held. Those are the states that were stable in r²SCAN or might become so, and the hybrid hasn't tested any other charge. The valence-band top is the perfect cell's highest level, moved by r²SCAN's step from its k-point to the true top, and the gap of 6.2 eV is DD-RSH-CAM's by our DFT code. DD-RSH-CAM's share of exact exchange falls from 100% at short range to 26% at long range, which is the inverse of the crystal's electronic permittivity, and is half way between at 0.3 Å.", "As the Fermi level rises through the gap, the defect's charge goes from +2 to +1, then 0. (+2/+1) lies 3.55 eV above the valence-band top and 2.69 eV below the conduction-band bottom. (+1/0) lies 3.61 eV above the valence-band top and 2.64 eV below the conduction-band bottom. No negative state was found to be stable in the gap.", "Counting from the valence-band top, the study from r²SCAN's energies, in HSE06's gap of 4.6 eV, has (+2/+1) at 2.18 eV; (+1/0) at 2.31 eV. That puts (+2/+1) 2.38 eV and (+1/0) 2.26 eV below HSE06's conduction-band bottom.", "At a charge of +2, its nearest Se (at first 1.81 Å away) moves about 0.05 Å outwards. At a charge of +1, with one unpaired electron and 93% of the atoms' spin on four O and one Se, its nearest Se (at first 1.81 Å away) moves by under 0.05 Å on average. At a charge of 0, its nearest Se (at first 1.81 Å away) moves about 0.15 Å inwards.", "At a charge of 0, DD-RSH-CAM leaves a force of 1.8 eV/Å, net of any in the perfect cell, on an atom, so that state might gain up to some tenths of an eV by relaxing.", "No run was made at a negative charge, since the search stops where PBEsol shows no level of the defect's own for more electrons, so such a state isn't ruled out.", "The charge +1 is stable by only 0.03 eV, which is within this method's error, so it may not be stable at all. In our tests on nine oxides of Zn, Cd or main-group metals, DD-RSH-CAM's gap was always wider than the measured one, by 0.7 eV on average. So this gap may be too wide, and levels may lie nearer one edge or both than is given."]}, "run_times": {"this_property": ["Our DFT code, r²SCAN DFPT permittivity and Born charges with their ground state (10 atoms, 4×4×4 k-mesh, further k-points of its own for the field's response): 16 s on 4 vCPUs (Intel Xeon Platinum 8375C).", "Our DFT code, RPA@r²SCAN dielectric matrix at one q-point with its ground state (10 atoms, 4 k-points, 1,320 empty bands, 150 eV screening cutoff): 18 s on 16 vCPUs (Intel Xeon).", "Our DFT code, DD-RSH-CAM single point (10 atoms, 4×4×4 k-mesh): 21 s on 16 vCPUs (Intel Xeon).", "Our DFT code, DD-RSH-CAM's screened stand-in single point with band energies (10 atoms, 4×4×4 k-mesh, bands at 1 k-point): 27 s on 16 vCPUs (Intel Xeon).", "Our DFT code, r²SCAN single point (10 atoms, 4×4×4 k-mesh): 4 s on 4 vCPUs (AMD EPYC 9R45).", "Our DFT code, HSE06 single point with band energies (10 atoms, 4×4×4 k-mesh, bands at 1 k-point): 20 s on 16 vCPUs (Intel Xeon).", "Our DFT code, r²SCAN single point with band energies (10 atoms, 5×5×5 k-mesh, bands at 4 k-points): 9 s on 4 vCPUs (Intel Xeon).", "Our DFT code, r²SCAN DFPT Γ-point phonons, permittivity and Born charges with their ground state (10 atoms, 4×4×4 k-mesh, further k-points of its own for the field's response): 54 s on 4 vCPUs (Intel Xeon Platinum 8488C).", "pydefect, finite-size charge corrections, 8 runs: 2 to 3 s each on 4 vCPUs (AMD EPYC), summing to 18 s.", "Its runs, timed or not, include those on the perfect crystal, and the semilocal search for the defect's structures."]}}